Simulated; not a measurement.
{"formula": "Hg2NbBr5", "space_group": "I4mm", "property": "plasma frequency and Fermi velocity", "method": {"name": "r²SCAN+rVV10", "program": "The DFT code and BoltzTraP2 26.3.1", "known_error": "In our tests on 28 metals, its plasma frequencies missed the measured ones by 13% in the median and were mostly too high, most of all in the magnets Fe and FeSn, at 1.7 and 2.6 times the measured."}, "notes": ["BoltzTraP2 interpolated the bands from 120 irreducible k-points. The sums over the Fermi surface are at 300 K, without spin–orbit coupling. The plasma frequency is Drude's, unscreened. All electrons are taken to have one mean free path λ, which isn't calculated. Correlations that make electrons heavier are left out.", "These are the figures of the magnetic order that is given, and can change much with that order.", "The remaining notes are on the crystal's structure and ground state.", "Without a U, r²SCAN+rVV10 can turn an insulating oxide or halide with moments into a metal.", "r²SCAN+rVV10 can give a metal moments that are too large, or that the real one lacks, and can choose the wrong order."], "values": {"plasma_frequency_eV": 2.18, "rms_fermi_velocity_1e5_m_per_s": 5.02, "resistivity_times_mean_free_path_1e-16_ohm_m2": 71.8, "lowest_plasma_frequency_eV": 1.13, "highest_plasma_frequency_eV": 3.43, "resistivity_times_mean_free_path_along_best_axis_1e-16_ohm_m2": 45.3, "resistivity_times_mean_free_path_along_worst_axis_1e-16_ohm_m2": 101}, "structure": {"cell": {"a": 9.4, "c": 5.814}, "sites": [["Hg", "4b", 0, 0.5, 0], ["Nb", "2a", 0, 0, 0.1455], ["Br", "2a", 0, 0, 0.5562], ["Br", "8c", 0.1821, 0.1821, 0.0448]], "relaxed_in": "r²SCAN+rVV10", "starting_structure": "a calculated one from the Alexandria database"}, "ground_state": {"method": "r²SCAN+rVV10", "program": "dft", "energy_above_hull_meV_per_atom": 118, "magnetic_order": "antiferromagnetic"}, "notes_on_the_results": {"notes": ["The plasma frequency is 1.13 eV in the ab plane and 3.43 along c, with a root mean square of 2.18. On their own k-mesh, these sums have 0.23 states per eV and atom at the Fermi level.", "The resistivity times λ is 101 × 10⁻¹⁶ Ω m² in the ab plane and 45.3 along c, with a harmonic mean of 71.8."]}, "run_times": {"this_property": ["r²SCAN+rVV10 single point with band energies, 5 runs (16 atoms, 180 k-points, spin-polarised): from 20 s (bands at 54 k-points) to 3.3 min (bands at 320 k-points) on 16 vCPUs, summing to 6.6 min.", "BoltzTraP2, band interpolation and Boltzmann transport, 3 runs (16 atoms, 10 bands): from 5 s (26 irreducible k-points) to 5 s (120 irreducible k-points) on 4 vCPUs (Intel Xeon), summing to 15 s.", "Together these used 1.8 vCPU-hours."]}}